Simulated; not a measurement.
{"formula": "NaMn5Se8", "space_group": "Cm", "property": "relaxed structure and formation energy", "method": {"name": "r²SCAN", "program": "dft", "known_error": "On magnetic metals in our tests, it missed measured formation enthalpies by 0.08 eV per atom and volumes by 2% on average. Its competing phases and elements may have used any of our builds. Put on one zero, their energies agreed within 0.13 meV per atom in nine of ten, but about one magnetic run in fifty ended in another state."}, "notes": ["A learned potential took the relaxation's first steps, and DFT finished it. No distortion of lower symmetry was looked for, except any that an order of spins or orbitals brings, so the crystal may be unstable against one.", "The hull is built from a list of measured and predicted phases of these elements, in the same method. Most of those were relaxed by a learned potential and then loosely by DFT, which in a few left the potential's cell as it was.", "In our tests the cohesive energies of 22 transition metals missed by 0.4 eV per atom on average, and a compound carries its elements' errors in proportion.", "The states at the Fermi level are averaged over about 0.1 eV.", "A label such as Mn1 counts that element's sites, in the structure's order.", "Our list of phases has no other structure of this formula, so none was compared.", "Without a U, r²SCAN can turn an insulating sulfide or selenide with moments into a metal, as r²SCAN did GaV₄S₈ in our tests, though most such metals had no gap in HSE06 either.", "r²SCAN can give a metal moments that are too large, or that the real one lacks, and can choose the wrong order.", "r²SCAN's large moments on Mn made several metals' volumes over 5% too large in our tests."], "structure": {"cell": {"a": 19.385, "b": 3.74, "c": 8.774, "beta": 105.48}, "sites": [["Na", "2a", 0, 0, 0], ["Mn", "2a", 0.1263, 0, 0.4664], ["Mn", "2a", 0.1774, 0, 0.8477], ["Mn", "2a", 0.4724, 0, 0.5111], ["Mn", "2a", 0.7674, 0, 0.1755], ["Mn", "2a", 0.8214, 0, 0.5593], ["Se", "2a", 0.0475, 0, 0.6658], ["Se", "2a", 0.2389, 0, 0.3619], ["Se", "2a", 0.3031, 0, 0.0185], ["Se", "2a", 0.3996, 0, 0.7173], ["Se", "2a", 0.5476, 0, 0.3094], ["Se", "2a", 0.64, 0, 1.0052], ["Se", "2a", 0.708, 0, 0.6623], ["Se", "2a", 0.8978, 0, 0.3566]], "relaxed_in": "r²SCAN", "before_relaxation": {"source": "a calculated one from the Alexandria database", "space_group": "Cm", "cell": {"a": 19.076, "b": 3.684, "c": 8.82, "beta": 105.54}, "sites": [["Na", "2a", 0, 0, 0], ["Mn", "2a", 0.1233, 0, 0.474], ["Mn", "2a", 0.1726, 0, 0.8334], ["Mn", "2a", 0.4668, 0, 0.4969], ["Mn", "2a", 0.7642, 0, 0.1595], ["Mn", "2a", 0.8134, 0, 0.5172], ["Se", "2a", 0.0394, 0, 0.6608], ["Se", "2a", 0.2312, 0, 0.3432], ["Se", "2a", 0.3007, 0, 0.0014], ["Se", "2a", 0.3865, 0, 0.6824], ["Se", "2a", 0.5477, 0, 0.3106], ["Se", "2a", 0.6347, 0, 0.9931], ["Se", "2a", 0.7059, 0, 0.6493], ["Se", "2a", 0.8957, 0, 0.3319]]}}, "values": {"formation_energy_eV_per_atom": -0.817, "energy_above_hull_meV_per_atom": 32, "cohesive_energy_eV_per_atom": 3.49, "band_gap_eV": 0.0, "states_at_fermi_level_per_eV_per_atom": 0.38, "unenhanced_sommerfeld_coefficient_mJ_per_K2_per_mol_of_atoms": 0.89, "density_g_per_cm3": 5.03, "volume_Å3_per_atom": 21.9, "magnetic_order": "ferromagnetic", "kind_of_order_is_decided_in_this_method": true, "net_moment_μB_per_formula_unit": 20.0, "dimensions_of_bonding": 3, "is_polar": true, "nearest_neighbours_Å": {"Mn–Se": 2.5, "Na–Se": 3.22}, "neighbours": {"Na": "7 Se (2 at 3.22, 2 at 3.29 and 3 at 3.30 Å)", "Mn1 and Mn5": "6 Se at 2.57 to 2.75 Å [MnSe₆ octahedron, angles 79 to 104°]", "Mn2 and Mn4": "6 Se at 2.50 to 2.65 Å [MnSe₆ octahedron, angles 87 to 95°]", "Mn3": "6 Se (4 at 2.53, 1 at 2.57 and 1 at 2.58 Å) [MnSe₆ octahedron, angles 85 to 95°]", "Se1": "4 Mn (2 at 2.53, 1 at 2.60 and 1 at 2.61 Å) and 1 Na at 3.30 Å", "Se2 and Se7": "5 Mn at 2.58 to 2.75 Å", "Se3": "3 Mn (1 at 2.50 and 2 at 2.53 Å)", "Se4 and Se5": "3 Mn at 2.57 to 2.58 Å and 2 Na at 3.22 to 3.30 Å", "Se6": "3 Mn (1 at 2.52 and 2 at 2.54 Å) and 2 Na at 3.29 Å", "Se8": "4 Mn (2 at 2.53 and 2 at 2.60 Å)"}, "shortest_distances_of_other_pairs_Å": {"Mn–Mn": 3.23, "Na–Na": 3.74}, "lowest_mixture_of_other_formulas": [{"formula": "MnSe2", "space_group": "P-3m1", "share_of_atoms": 0.429, "formation_energy_eV_per_atom": -0.675, "structure_is_by_analogy": true}, {"formula": "NaMn2Se3", "space_group": "P-3m1", "share_of_atoms": 0.429, "formation_energy_eV_per_atom": -0.992, "structure_is_by_analogy": true}, {"formula": "MnSe", "space_group": "F-43m", "share_of_atoms": 0.143, "formation_energy_eV_per_atom": -0.94, "structure_is_from": "the Materials Project"}], "energy_above_that_mixture_meV_per_atom": 32}, "notes_on_the_results": {"notes": ["Through its 7 Se, Na shares faces with 2 Na and 1 Mn, edges with 4 Mn, and corners with 11 Mn. Through its 6 Se, each Mn shares faces with 0 to 1 Na and 0 to 1 Mn, edges with 0 to 2 Na and 4 to 6 Mn, and corners with 2 to 3 Na and 4 to 6 Mn (Mn–Se–Mn 124 to 134°).", "The formation energy is relative to bcc Na, antiferromagnetic δ-Mn (lower in r²SCAN than its usual form) and trigonal Se.", "The MnSe₂ in the mixture lies 46 meV per atom below a measured form, which is in space group Pa-3 (COD 1010097).", "The MnSe in the mixture lies 40 meV per atom below its usual form, which is in space group Fm-3m (COD 1541251).", "The relaxed crystal is itself among the listed phases, one from Alexandria."]}, "run_times": {"relaxation_and_ground_state": ["The learned potential PET-OMat, first guess at the structure, which DFT may not use (14 atoms): 9 s on 4 vCPUs (AMD EPYC).", "r²SCAN single point (14 atoms, 36 k-points, spin-polarised): 43 s on 4 vCPUs (Intel Xeon).", "r²SCAN single point, 45 runs (spin-polarised): from 22 s (14 atoms, 192 k-points, light settings) to 2.8 min (56 atoms, 48 k-points, light settings) on 16 vCPUs, summing to 40 min.", "r²SCAN relaxation, 4 runs (spin-polarised): from 92 s (14 atoms, 150 k-points, 6 steps) to 3.6 min (28 atoms, 75 k-points, 10 steps) on 16 vCPUs (Intel Xeon), summing to 9.2 min.", "r²SCAN single point with band energies, 2 runs (14 atoms, 360 k-points, spin-polarised): 72 s (bands at 10 k-points) and 89 s (bands at 225 k-points) on 16 vCPUs.", "Together these used 14 vCPU-hours."]}}